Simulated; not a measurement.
{"formula": "MgGeO3", "space_group": "R-3", "property": "point defect", "of": {"defect": "O vacancy"}, "method": {"name": "DD-RSH-CAM supercell at one k-point, with the atoms held where r²SCAN left them after a search in PBEsol, and corrected for its size", "program": "VASP 6.6.1, with our DFT code for the band gap and the permittivities, and pydefect 0.10.1 for the correction", "known_error": "Seven anion vacancies' levels were 0.2 eV from measured ones on average."}, "notes": ["Charges from +2 to −2 were calculated, in a supercell of 80 atoms whose images lie 9.9 Å apart. There, at one mean-value k-point, away from Γ, VASP relaxed eleven defect structures with PBEsol, and then, with r²SCAN, the best at each charge that the defect held. A relaxation stops, often at its first step in the second functional, once it is predicted to gain under 4 meV more in the first or 8 meV in the second, and that gain is counted. One that runs out of steps may have up to 50 meV left. The size correction (after Kumagai and Oba) uses a static permittivity of 10.2.", "The remaining notes are on the crystal's structure and ground state.", "The measured crystal that matches it was made under high pressure, and may be only metastable at normal pressure.", "A real form can lie above another if it is made at high pressure or temperature. DFT can also misrank two forms, as r²SCAN puts rutile above anatase, and hcp Co above bcc.", "The gap in r²SCAN is typically 20 to 30% too narrow, by our tests."], "caution": "Some of these results are doubtful; see the notes after them.", "values": {"host_band_gap_eV": 7.68, "stable_charges": [2, 1, 0, -1, -2], "transition_levels": [{"charges": "+2/+1", "above_valence_band_eV": 4.59, "below_conduction_band_eV": 3.09}, {"charges": "+1/0", "above_valence_band_eV": 4.68, "below_conduction_band_eV": 3.0}, {"charges": "0/-1", "above_valence_band_eV": 7.04, "below_conduction_band_eV": 0.64}, {"charges": "-1/-2", "above_valence_band_eV": 7.14, "below_conduction_band_eV": 0.54}]}, "structure": {"cell": {"a": 4.943, "c": 13.749}, "sites": [["Mg", "6c", 0, 0, 0.1415], ["Ge", "6c", 0, 0, 0.3463], ["O", "18f", 0.0175, 0.3759, 0.9227]], "relaxed_in": "r²SCAN", "starting_structure": "a measured one from the Crystallography Open Database"}, "ground_state": {"method": "r²SCAN", "program": "our DFT code", "energy_above_hull_meV_per_atom": 9, "magnetic_order": "none"}, "notes_on_the_results": {"notes": ["VASP then ran DD-RSH-CAM on five of the defect's structures and on the perfect cell, with the atoms held. Those are the states that were stable in r²SCAN or might become so, and the hybrid hasn't tested any other charge. The valence-band top is the perfect cell's highest level, moved by r²SCAN's step from its k-point to the true top, and the gap of 7.7 eV is DD-RSH-CAM's by our DFT code. DD-RSH-CAM's share of exact exchange falls from 100% at short range to 30% at long range, which is the inverse of the crystal's electronic permittivity, and is half way between at 0.3 Å.", "As the Fermi level rises through the gap, the defect's charge goes from +2 to +1, then 0, then −1, then −2. (+2/+1) lies 4.59 eV above the valence-band top and 3.09 eV below the conduction-band bottom. (+1/0) lies 4.68 eV above the valence-band top and 3.00 eV below the conduction-band bottom. (0/−1) lies 7.04 eV above the valence-band top and 0.64 eV below the conduction-band bottom. (−1/−2) lies 7.14 eV above the valence-band top and 0.54 eV below the conduction-band bottom.", "Counting from the valence-band top, the study from r²SCAN's energies, in HSE06's gap of 5.9 eV, has (+2/+1) at 3.14 eV; (+1/0) at 3.29 eV; (0/−1) at 5.71 eV. That puts (+2/+1) 2.80 eV, (+1/0) 2.65 eV and (0/−1) 0.23 eV below HSE06's conduction-band bottom.", "At a charge of +2, its 2 nearest Ge (at first 1.86 to 1.95 Å away) move about 0.25 Å outwards, and its 2 nearest Mg (at first 2.02 to 2.18 Å away) move about 0.2 Å outwards. At a charge of +1, with one unpaired electron and 52% of the atoms' spin on one Ge and one O, its 2 nearest Ge (at first 1.86 to 1.95 Å away) move about 0.1 Å outwards, and its 2 nearest Mg (at first 2.02 to 2.18 Å away) move about 0.15 Å outwards. At a charge of 0, its 2 nearest Ge (at first 1.86 to 1.95 Å away) move by up to 0.3 Å inwards, and its 2 nearest Mg (at first 2.02 to 2.18 Å away) move about 0.1 Å outwards. At a charge of −1, with one unpaired electron and 48% of the atoms' spin on two Ge, its 2 nearest Ge (at first 1.86 to 1.95 Å away) move by up to 0.2 Å inwards, and its 2 nearest Mg (at first 2.02 to 2.18 Å away) move about 0.05 Å outwards. At a charge of −2, its 2 nearest Ge (at first 1.86 to 1.95 Å away) move about 0.15 Å inwards, and its 2 nearest Mg (at first 2.02 to 2.18 Å away) move by under 0.05 Å on average.", "At a charge of +1, DD-RSH-CAM leaves a force of 1.0 eV/Å, net of any in the perfect cell, on an atom, so that state might gain up to some tenths of an eV by relaxing.", "The charges +1 and −1 are stable by 0.05 eV at most, which is within this method's error, so they may not all be stable. In our tests on nine oxides of Zn, Cd or main-group metals, DD-RSH-CAM's gap was always wider than the measured one, by 0.7 eV on average. So this gap may be too wide, and levels may lie nearer one edge or both than is given.", "The remaining notes are on the crystal's structure and ground state.", "The crystal lies 9 meV per atom above another structure of this formula, a measured one (COD 9000963) in space group C2/c."]}, "run_times": {"this_property": ["Our DFT code, r²SCAN DFPT permittivity and Born charges with their ground state (10 atoms, 100 k-points, further k-points of its own for the field's response): 8 s on 16 vCPUs (AMD EPYC).", "Our DFT code, RPA@r²SCAN dielectric matrix at one q-point with its ground state (10 atoms, 9 k-points, 870 empty bands, 150 eV screening cutoff): 17 s on 4 vCPUs (AMD EPYC).", "Our DFT code, DD-RSH-CAM single point (10 atoms, 4×4×4 k-mesh): 16 s on 16 vCPUs (AMD EPYC).", "Our DFT code, DD-RSH-CAM's screened stand-in single point with band energies (10 atoms, 4×4×4 k-mesh, bands at 2 k-points): 27 s on 16 vCPUs (AMD EPYC).", "Our DFT code, r²SCAN single point (10 atoms, 100 k-points): 6 s on 4 vCPUs (AMD EPYC).", "Our DFT code, HSE06 single point with band energies (10 atoms, 4×4×4 k-mesh, bands at 2 k-points): 13 s on 16 vCPUs (AMD EPYC).", "Our DFT code, r²SCAN single point with band energies (10 atoms, 6×6×6 k-mesh, bands at 4 k-points): 7 s on 4 vCPUs (AMD EPYC).", "Our DFT code, r²SCAN DFPT Γ-point phonons, permittivity and Born charges with their ground state (10 atoms, 100 k-points, further k-points of its own for the field's response): 8 s on 16 vCPUs (AMD EPYC).", "pydefect, finite-size charge corrections, 17 runs: 2 to 3 s each on 4 vCPUs, summing to 40 s.", "Its runs, timed or not, include those on the perfect crystal, and the semilocal search for the defect's structures."]}}